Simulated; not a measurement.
{"formula": "Na3Si17", "space_group": "Fd-3m", "property": "sound speeds, the Debye temperature, and rough estimates of the thermal conductivity", "method": {"name": "Christoffel's equation for sound, starting from the crystal as relaxed in optB88-vdW", "program": "VASP 6.6.1", "run_in": "optB88-vdW", "by_quantity": ["Debye temperature, longitudinal speed of sound, transverse speed of sound: optB88-vdW, from the elastic constants"], "in_general": "The elastic constants, from strained cells in the ground state's own method, give the speeds and the Debye temperature. Cahill's model gives the conductivity of a glass, and Slack's formula a rough one for the crystal, with no scattering calculated and the anharmonicity guessed from Poisson's ratio. In our test on 51 measured crystals, with r²SCAN's elastic constants, Slack's was typically off by a factor of 2.6, either way. The ground state's own program gives the stresses. Our own scripts fit the elastic constants to them, and apply the published formulas."}, "caution": "Some of these results are doubtful; see the notes after them.", "structure": {"origin_choice": 2, "cell": {"a": 14.803}, "sites": [["Na", "8a", 0.125, 0.125, 0.125], ["Na", "16d", 0.5, 0.5, 0.5], ["Si", "8b", 0.375, 0.375, 0.375], ["Si", "32e", 0.2821, 0.2821, 0.2821], ["Si", "96g", 0.0674, 0.0674, 0.8712]], "relaxed_in": "optB88-vdW", "starting_structure": "a measured one from the Crystallography Open Database"}, "values": {"longitudinal_sound_speed_of_a_polycrystal_in_km/s": 7.7, "shear_sound_speed_of_a_polycrystal_in_km/s": 4.47, "Debye_mean_of_the_sound_speeds_in_km/s": 4.96, "highest_sound_speed_in_any_direction_in_km/s": 7.71, "lowest_sound_speed_in_any_direction_in_km/s": 4.45, "acoustic_impedance_of_a_polycrystal_in_MRayl": 17.2, "Debye_temperature_from_the_elastic_constants_in_K": 542, "least_lattice_thermal_conductivity_at_300_K_by_Cahill's_model_in_W/(m_K)": 1.03, "lattice_thermal_conductivity_at_300_K_by_Slack's_formula_in_W/(m_K)": null}, "notes_on_the_results": {"notes": ["Sound, from the elastic constants by VASP's optB88-vdW: in a polycrystal 7.70 km/s lengthwise and 4.47 in shear, from a bulk modulus of 72.9 GPa, a shear modulus of 44.8 GPa and a density of 2.24 g/cm³. Its acoustic impedance is 17.2 MRayl.", "The three waves' speeds in km/s are 7.68, 4.48 and 4.48 along a. Over all directions they range from 4.45 to 7.71.", "Debye temperature: 542 K, from a mean speed of 4.96 km/s, which is over the single crystal's directions and weights the slowest waves most.", "Cahill's model gives 1.03 W/(m K) at 300 K for the conductivity that its lattice would have as a glass, which is roughly the least that it could have.", "In optB88-vdW it is a metal, whose electrons carry and scatter heat, so Slack's estimate is left out.", "A strain moves atoms by up to 0.22 Å, so a constant may depend on the strain's size."]}, "run_times": {"this_calculation": ["The learned potential PET-OMat, finite-difference Hessian to precondition DFT's relaxation, 3 runs (40 atoms): 11 to 14 s each on 4 vCPUs (AMD EPYC), summing to 39 s.", "VASP, optB88-vdW relaxation in a fixed cell for the elastic constants, 3 runs (40 atoms, 6×6×6 k-mesh): from 9.4 min (2 steps) to 67 min (7 steps) on 32 vCPUs (AMD EPYC), summing to 1.8 h.", "VASP, optB88-vdW single point for the elastic constants (40 atoms, 6×6×6 k-mesh): 3.8 min on 32 vCPUs (AMD EPYC).", "Together these used 60 vCPU-hours."]}}